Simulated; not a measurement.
{"property": "binding energies and charge levels of a defect pair", "host": "wurtzite GaN", "formula": "GaN", "space_group": "P6_3mc", "defect": "Fe on a site of Ga next to S on a site of N", "symbol": "Fe_Ga–S_N", "method": "The defects' values and the gaps are calculated by DFT, and not measured. The main ones are the hybrid HSE06's, with r²SCAN's beside them where those were obtained. The program is the DFT code, a plane-wave PAW code, at 420 eV, with one mean-value k-point in each supercell. In every functional the cell is held at r²SCAN's lattice, and the host's sites and the distances between them are r²SCAN's. At each charge r²SCAN relaxed many starts in the small cell (sites, bonds made or broken, spins and random moves), and the best of those in the main cell. HSE06 then relaxed the best few at the charges that might be stable, with further starts where a carrier might settle on one atom. Charged cells have Kumagai and Oba's correction (Phys. Rev. B 89, 195205), by our own code, with the static permittivity. Band edges are the perfect crystal's in the same functional, a hybrid's from a coarse mesh plus r²SCAN's change to a fine one, and they aren't shifted to the measured gap. As a check of the size, r²SCAN's lowest structures were relaxed again in the large cell. There is no spin–orbit coupling, dispersion term or vibrational energy. Each run's spin is collinear and fixed. Open shells with no net spin were tried only on dangling bonds in a covalent crystal, or where some moments had turned over by themselves. Holes on separate anions were mostly tried only with parallel spins, so their net spin is undecided.", "known_error": "Against 60 measured levels of pairs, most of them in Si and none a deep one in an oxide, this method's HSE06 missed by 0.09 eV on average and by at most 0.42, so close levels or spins may be in the wrong order, and 14 of the 60 came out metastable or at or beyond a band's edge. Against 18 measured binding energies HSE06 missed by 0.21 eV on average and by at most 0.74, nearly always binding too strongly. Other functionals' values weren't checked against measurements. Levels in wide-gap oxides and nitrides are probably less sure, since they move with the share of exact exchange. The large cell moved about 95% of r²SCAN's levels and bindings by 0.09 eV or less, though it tends to move a layered host's further. Searching 61 defects again, with three times the random moves, found a lower state in HSE06 for 5 of them, by 0.2 to 0.5 eV, and at 7 of 183 stable charges.", "definitions": "The two parts are nearest neighbours of their kinds of site, and an interstitial lies beside its partner or on an atom beside it. A binding energy is the separate parts' energy less the pair's, so it's positive where they attract. At a fixed charge the parts share it in the cheapest way that their counted states allow, which may leave a hole (h⁺) or an electron (e⁻) to the crystal. At a given Fermi level each has its own stable charge, and electrons come and go at that level. A neutral defect is the lowest of its neutral state and its charged ones with their carriers given to the crystal, at the band's edge or self-trapped. Each charge has the lowest sites, shape and spin that were found for it, so a level may join states on unlike sites. Levels are thermodynamic. Stable charges, structures and unlabelled values are HSE06's. A level at or just beyond an edge is of a localised state, and may lie inside the real gap, above all where HSE06's is too narrow. Another functional's values are for the same charges, from its own valence band, and may lie outside its own gap. They're left out where no such state was obtained in it, or its lowest isn't counted. A state isn't counted if a carrier has over 30% of its weight spread on the far half of the atoms, so shallow, hydrogen-like levels are missing, and such a donor or acceptor shows as charged across the gap. Nor is one in which the host breaks down at an extreme charge, by joining its anions with more holes than the parts bring or by further atoms leaving their sites, though most that have a milder charge's shape do count, as do most pairs with v_O at +2. Such states weren't searched in full. A state's energy is its cell's less the perfect cell's, with its electrons exchanged at the valence band's top and no reservoir for its atoms. Its nearest atoms are in Å from its middle. An atom's moment is the spin in its share of the cell, which can be a neighbour's dangling bond's. A small v is a vacancy.", "notes_with_values_in_HSE06_unless_they_name_another_method": [], "band_gap_eV": {"HSE06": 3.2, "r2SCAN": 2.35}, "binding_energies": {"at_fixed_charge": [{"reaction": "Fe_Ga(0) + S_N(+1) → Fe_Ga–S_N(+1)", "binding_eV": {"HSE06": 0.1, "r2SCAN": 0.14, "r2SCAN_in_the_large_cell": 0.15}}, {"reaction": "Fe_Ga(-1) + S_N(+1) → Fe_Ga–S_N(0)", "binding_eV": {"HSE06": 0.97, "r2SCAN": 1.07, "r2SCAN_in_the_large_cell": 1.06}}], "by_fermi_level_in_HSE06": [{"fermi_level": "the valence band's top", "reaction": "Fe_Ga(0) + S_N(+1) → Fe_Ga–S_N(+1)", "binding_eV": {"HSE06": 0.1}}, {"fermi_level": "mid-gap", "reaction": "Fe_Ga(0) + S_N(+1) → Fe_Ga–S_N(+1)", "binding_eV": {"HSE06": 0.1}}, {"fermi_level": "the conduction band's bottom", "reaction": "Fe_Ga(-1) + S_N(+1) → Fe_Ga–S_N(0)", "binding_eV": {"HSE06": 0.97}}], "between_neutral_defects_in_HSE06": {"binding_eV": {"HSE06": 1.42}, "with_their_carriers_in_the_crystal": ["S_N(+1)"]}}, "stable_charges_in_HSE06": [1, 0], "charge_transition_levels": [{"transition": "(+1/0)", "above_valence_band_eV": {"HSE06": 1.88, "r2SCAN": 1.59, "r2SCAN_in_the_large_cell": 1.6}, "below_conduction_band_in_HSE06_eV": 1.32}], "parts_alone": {"Fe_Ga": {"stable_charges_in_HSE06": [0, -1], "charge_transition_levels": [{"transition": "(0/-1)", "above_valence_band_eV": {"HSE06": 2.75, "r2SCAN": 2.51, "r2SCAN_in_the_large_cell": 2.51}, "below_conduction_band_in_HSE06_eV": 0.45}]}, "S_N": {"stable_charges_in_HSE06": [1], "charge_transition_levels": []}}, "states": [{"method": "HSE06", "charge": 4, "stable_for_fermi_levels_eV": null, "net_spin_μB": 2, "structure": "One Fe lies 0.38 Å from a 4-fold site of Ga, with 3 N at 1.74 to 1.75 Å and 1 S at 2.14 Å. One S lies on a 4-fold site of N, with 1 Fe at 2.14 Å, 3 Ga at 2.34 Å and 3 N at 2.96 to 2.97 Å. Those two atoms are 2.14 Å apart. Its largest moments, in μB, are 2.33 on Fe.", "energy_eV": {"HSE06": -1211.876}, "of_which_Kumagai_Oba_correction_eV": 2.797}, {"method": "HSE06", "charge": 3, "stable_for_fermi_levels_eV": null, "net_spin_μB": 1, "structure": "One Fe lies 0.41 Å from a 4-fold site of Ga, with 3 N at 1.74 to 1.81 Å and 1 S at 2.13 Å. One S lies on a 4-fold site of N, with 1 Fe at 2.13 Å, 3 Ga at 2.32 Å and 3 N at 2.95 to 2.96 Å. Those two atoms are 2.13 Å apart. Its largest moments, in μB, are 1.24 on Fe and -0.14 on N.", "energy_eV": {"HSE06": -1212.964}, "of_which_Kumagai_Oba_correction_eV": 1.658}, {"method": "HSE06", "charge": 2, "stable_for_fermi_levels_eV": null, "net_spin_μB": 4, "structure": "One Fe lies 0.43 Å from a 4-fold site of Ga, with 3 N at 1.87 to 1.89 Å and 1 S at 2.28 Å. One S lies on a 4-fold site of N, with 3 Ga at 2.26 to 2.27 Å and 1 Fe at 2.28 Å. Those two atoms are 2.28 Å apart. Its largest moments, in μB, are 3.77 on Fe, 0.12 on S and 0.12 on N.", "energy_eV": {"HSE06": -1213.977}, "of_which_Kumagai_Oba_correction_eV": 0.788}, {"method": "HSE06", "charge": 1, "stable_for_fermi_levels_eV": [0.0, 1.88], "net_spin_μB": 5, "structure": "One Fe lies 0.42 Å from a 4-fold site of Ga, with 3 N at 1.93 Å and 1 S at 2.29 Å. One S lies on a 4-fold site of N, with 3 Ga at 2.26 Å and 1 Fe at 2.29 Å. Those two atoms are 2.29 Å apart. Its largest moments, in μB, are 4.07 on Fe, 0.18 on N, 0.18 on N, 0.18 on N and 0.12 on S.", "energy_eV": {"HSE06": -1214.348}, "of_which_Kumagai_Oba_correction_eV": 0.249, "nearest_atoms": ["Fe 0.00 0.00 -1.14", "S 0.00 0.00 1.14", "N -1.65 -0.95 -1.42", "N 1.65 -0.95 -1.42", "N 0.00 1.91 -1.42", "Ga -1.83 -1.05 1.95", "Ga 0.00 2.11 1.95", "Ga 1.83 -1.05 1.95"], "next_state_found": {"method": "HSE06", "higher_by_eV": {"HSE06": 0.05}, "net_spin_μB": 5, "structure": "One Fe lies 0.33 Å from a 4-fold site of Ga, with 3 N at 1.92 Å and 1 S at 2.26 Å. One S lies on a 4-fold site of N, with 1 Fe at 2.26 Å and 3 Ga at 2.26 to 2.27 Å. Those two atoms are 2.26 Å apart. Its largest moments, in μB, are 4.06 on Fe, 0.19 on N, 0.19 on N, 0.19 on N and 0.14 on S."}}, {"method": "HSE06", "charge": 0, "stable_for_fermi_levels_eV": [1.88, 3.2], "net_spin_μB": 4, "structure": "One Fe lies 0.43 Å from a 4-fold site of Ga, with 3 N at 1.97 to 2.05 Å and 1 S at 2.29 Å. One S lies on a 4-fold site of N, with 3 Ga at 2.23 to 2.24 Å and 1 Fe at 2.29 Å. Those two atoms are 2.29 Å apart. Its largest moments, in μB, are 3.56 on Fe.", "energy_eV": {"HSE06": -1212.469}, "of_which_Kumagai_Oba_correction_eV": 0, "nearest_atoms": ["Fe 0.00 -0.04 -1.14", "S 0.00 0.04 1.14", "N 1.73 -0.95 -1.44", "N -1.73 -0.94 -1.44", "N 0.00 1.99 -1.43", "Ga 0.00 2.12 1.95", "Ga -1.81 -1.00 1.95", "Ga 1.80 -1.00 1.95"], "next_state_found": {"method": "HSE06", "higher_by_eV": {"HSE06": 0.03}, "net_spin_μB": 4, "structure": "One Fe lies 0.39 Å from a 4-fold site of Ga, with 3 N at 1.96 to 2.05 Å and 1 S at 2.28 Å. One S lies on a 4-fold site of N, with 3 Ga at 2.23 to 2.25 Å and 1 Fe at 2.28 Å. Those two atoms are 2.28 Å apart. Its largest moments, in μB, are 3.56 on Fe."}}], "search": {"charges_tried": [-1, 0, 1, 2, 3, 4, 5], "r2SCAN_relaxations_in_the_small_cell": 370, "r2SCAN_relaxations_in_the_main_cell": 37, "HSE06_relaxations": 12}, "host_crystal": {"lattice": "relaxed in r²SCAN", "primitive_cell_Å": ["3.1830 0.0000 0.0000", "-1.5915 2.7566 0.0000", "0.0000 0.0000 5.1833"], "atoms_Å": ["Ga 0.0000 1.8377 0.0001", "Ga 1.5915 0.9189 2.5917", "N 0.0000 1.8377 1.9530", "N 1.5915 0.9189 4.5447"], "static_permittivity_in_r2SCAN_xx_yy_zz": [9.6, 9.6, 10.6], "supercells": {"small": {"atoms": 72, "nearest_image_Å": 9.9}, "main": {"atoms": 156, "nearest_image_Å": 12.6, "matrix": [[3, -1, 1], [-2, -3, 2], [1, -2, -2]], "k_point": [0.23, 0.27, 0.25]}, "large": {"atoms": 312, "nearest_image_Å": 16.4}}}, "run_times": ["search of many r²SCAN relaxations, four at a time, in the small cell, 10 runs (72 atoms): 372 to 2,256 s each on 16 vCPUs (AMD EPYC, Intel Xeon).", "r²SCAN relaxation, in the main cell, 43 runs: 49 to 468 s each on 8 vCPUs (AMD EPYC, Intel Xeon).", "HSE06 band edges, in the primitive cell (4 atoms): 11 s on 32 vCPUs (AMD EPYC).", "r²SCAN band edges, in the primitive cell, 2 runs (4 atoms): 6 to 9 s each on 32 vCPUs (AMD EPYC).", "HSE06 relaxation, in the main cell, 13 runs: 6 to 22 s each on one H100.", "r²SCAN relaxation, in the large cell: 58 s on 32 vCPUs (AMD EPYC).", "r²SCAN relaxation, in the large cell, 2 runs: 10 s each on one H100."]}